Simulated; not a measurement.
{"formula": "BaAgF4", "space_group": "Cmcm", "property": "Bader charges", "method": {"name": "r²SCAN, with Bader's analysis of the density", "program": "our DFT code", "known_error": "In our tests on over 100 crystals, our DFT code's and VASP's mean charges of an element differed by 0.01 e in the median, and by about 0.3 e at most, in perchlorates, where our DFT code's match a calculation with all the electrons."}, "notes": ["Sites are numbered by element in the order of the structure's list, and are given only where an element's atoms differ by 0.05 e or more.", "A Bader charge is not an oxidation state: in a salt it's usually smaller, and in an alloy it also counts how the atoms share the space.", "Our own script averages the atoms' charges, and gives any maximum of the density on a bond between two like atoms of a non-metal or metalloid to those atoms.", "Electrons between the atoms, as in an electride, count as an atom's unless the density has a maximum there."], "caution": "The crystal's structure or ground state is in some doubt; see the notes after the results.", "values": {"mean_charges_e": {"Ag": 1.2, "Ba": 1.76, "F": -0.74}, "charges_of_unlike_sites_e": {"F1": -0.67, "F2": -0.74, "F3": -0.78}, "mean_basin_volumes_Å3": {"Ag": 14.3, "Ba": 26.0, "F": 15.2}}, "structure": {"cell": {"a": 4.49, "b": 15.529, "c": 5.819}, "sites": [["Ag", "4c", 0, 0.0972, 0.25], ["Ba", "4c", 0, 0.3391, 0.25], ["F", "4a", 0, 0, 0], ["F", "4c", 0, 0.602, 0.25], ["F", "8f", 0, 0.1956, 0.5158]], "relaxed_in": "r²SCAN", "starting_structure": "a calculated one from the Alexandria database"}, "ground_state": {"method": "r²SCAN", "program": "our DFT code", "energy_above_hull_meV_per_atom": 64, "magnetic_order": "none"}, "notes_on_the_results": {"notes": ["The remaining notes are on the crystal's structure and ground state.", "The crystal lies 64 meV per atom above another structure of this formula, one from OQMD in space group I4/mcm.", "By the formula's charges, there are holes on its Ag or its anions, which r²SCAN may spread too far. So the real crystal may have moments or a gap, as most other salts with such holes do in our calculations."]}, "run_times": {"this_property": ["Our DFT code, r²SCAN single point with Bader charges (12 atoms, 480 k-points): 6 s on 16 vCPUs (AMD EPYC)."]}}